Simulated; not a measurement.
{"formula": "Ca3Ti2O7", "space_group": "Cmc2_1", "property": "spontaneous polarisation and its reversal", "method": {"name": "r²SCAN, by the Berry phase along a path from a relaxed non-polar structure, at 0 K", "program": "The DFT code, with our own scripts for that structure, the path, the branch and the barrier", "known_error": "In our tests on 22 ferroelectric phases, the polarisation at 0 K was typically 28% from the one measured at finite temperature and usually too high, by half or more in all five with barriers under 5 meV per atom. At worst it was 6.6 times the measured one in SrBi₂Ta₂O₉ and 3.5 times in Sn₂P₂S₆, or 1.9 and 2.3 times other published values, which we took up only after seeing those misses. No measurement tests the barrier or the field."}, "notes": ["The polarisation is the change from the reference, a non-polar structure halfway to the reversed crystal, on the one branch that the Berry phase follows over 7 points of a path from there to the crystal, which are interpolated and not relaxed. It is the charge that this route carries, and one that moves other atoms, or turns whole molecules, can give another size or the opposite sign.", "The reference was relaxed with its symmetry held, and is given with its own axes, origin and order of sites.", "The reference is the top of the path. Another route could be easier.", "The ideal field comes from the path's steepest slope of the energy against the polarisation, with the whole crystal turning over at once. Real crystals switch at far lower fields, by moving the walls between domains, if they don't break down first.", "The remaining notes are on the crystal's structure and ground state.", "The gap in r²SCAN is typically 20 to 30% too narrow, by our tests."], "structure": {"cell": {"a": 19.387, "b": 5.406, "c": 5.451}, "sites": [["Ca", "4a", 0, 0.2463, 0], ["Ca", "8b", 0.1876, 0.2415, 0.076], ["Ti", "8b", 0.0996, 0.2499, 0.5438], ["O", "4a", 0, 0.3214, 0.5517], ["O", "8b", 0.0843, 0.0388, 0.2446], ["O", "8b", 0.1121, 0.4601, 0.8241], ["O", "8b", 0.1976, 0.1862, 0.5164]], "relaxed_in": "r²SCAN", "starting_structure": "a calculated one from the Materials Project"}, "values": {"spontaneous_polarisation_μC_per_cm2": 16.5, "switching_barrier_upper_bound_meV_per_atom": 9.0, "polar_well_depth_upper_bound_meV_per_atom": 9.0, "ideal_switching_field_upper_bound_MV_per_cm": 11.3, "its_components_along_the_axes_μC_per_cm2": {"c": 16.5}, "quanta_between_branches_μC_per_cm2": {"c": 30.6}, "shifts_along_the_polarisation_Å": {"Ca1": -0.17, "Ca2": 0.24, "Ti": 0.07, "O1": 0.11, "O2": -0.2, "O3": 0.23, "O4": -0.08}, "reference_band_gap_eV": 2.68, "reference_energy_above_the_crystal_meV_per_atom": 9.0, "reference_structure": {"space_group": "Cmcm", "cell": {"a": 19.222, "b": 5.488, "c": 5.41}, "sites": [["Ca", "4c", 0, 0.2417, 0.25], ["Ca", "8g", 0.1864, 0.2355, 0.25], ["Ti", "8g", 0.1002, 0.747, 0.25], ["O", "4c", 0, 0.6719, 0.25], ["O", "8e", 0.0839, 0, 0], ["O", "8e", 0.3859, 0, 0], ["O", "8g", 0.1985, 0.8172, 0.25]]}}, "measured": ["Measured: spontaneous polarisation 8 μC/cm² (Ruddlesden-Popper)."], "ground_state": {"method": "r²SCAN", "program": "dft", "energy_above_hull_meV_per_atom": 11, "magnetic_order": "none"}, "notes_on_the_results": {"notes": ["The shifts of the crystal's sites run from the reference to the crystal, and are measured from the mean of the O atoms. The largest shift in any direction is 0.32 Å, of O.", "The path has a gap at every point that was calculated.", "Another reference, in space group Cmce, lies 13.8 meV per atom above the crystal. Its unrelaxed path's barrier is 13.8 meV per atom. It gives the same polarisation."]}, "run_times": {"this_property": ["The learned potential PET-OMat, screening of polarisation-switching paths (24 atoms, 2 paths): 13 s on 4 vCPUs (AMD EPYC).", "r²SCAN relaxation, 2 runs (24 atoms, 36 k-points): 14 s (7 steps) and 21 s (8 steps) on 16 vCPUs (AMD EPYC).", "r²SCAN single point (24 atoms, 128 k-points): 16 s on 4 vCPUs (AMD EPYC).", "r²SCAN single point (24 atoms, 189 k-points): 5 s on 16 vCPUs (AMD EPYC).", "r²SCAN single point with band energies, 2 runs (24 atoms, 36 k-points): 7 s (bands at 63 k-points) and 8 s (bands at 72 k-points) on 16 vCPUs (AMD EPYC).", "r²SCAN single point with band energies, 2 runs (24 atoms, 36 k-points): 10 s (bands at 15 k-points) and 11 s (bands at 19 k-points) on 4 vCPUs (AMD EPYC).", "r²SCAN single point with Berry-phase polarisation, 13 runs (24 atoms, 5×5×5 k-mesh): 42 to 72 s each on 4 vCPUs (AMD EPYC), summing to 13 min.", "Together these used 68 vCPU-minutes."]}}